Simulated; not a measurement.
{"formula": "CaAg2F8", "space_group": "I422", "property": "orbital make-up of the electronic states", "method": {"name": "r²SCAN, with Löwdin's projections of the states", "program": "our DFT code", "known_error": "In our tests on 61 crystals, our DFT code and VASP agreed within 0.05 eV on a centre and 1 point on a share nine times in ten, but another choice of orbitals often changes a share by 10 to 60% of itself, and typically moves a centre by 0.1 eV, or by 0.3 for an early metal's d and 0.7 for a metal's p."}, "notes": ["Our DFT code projects the states on free atoms' orbitals, made orthogonal by Löwdin's method, and our own script averages over energy, so counts and shares are approximate.", "A shell's centre is the mean energy of the middle 80% of its filled states, over all its element's atoms, and its marks are the means around their 10% and 90% points. Its count includes its share of the bonds, so a formally empty shell has one too.", "What a shell has below the lowest energy that is counted, as in the 2s bands of N, O and F, is left out, so its count can be short.", "Energies are from the valence-band top, and states are counted down to −12 eV. A shell may have gaps between its marks, so its centre is a mean and needn't be a level. Weight in a distant band can pull a mark far out, and the centre too.", "The shares of the highest filled and the lowest empty state are means over any states that are degenerate with them. Those within 0.3 eV can differ, since a flatter band nearby can outweigh that state.", "The rest of the states lies in shells that aren't named, such as most elements' outer s, or in no orbital, as between the atoms. Most metals' empty p shells aren't projected on, so their neighbours' counts and shares take in part of that weight.", "The empty d shell of Ca is projected on for the shares, and not for the counts.", "The d shell of Ca is wide enough to take in part of the neighbours' states, so its weight in the filled states can be too high.", "The remaining notes are on the crystal's structure and ground state.", "In our tests on oxides and fluorides of Cu or Ag that is beyond divalent, the gap in r²SCAN was typically 45 to 65% narrower than HSE06's, which may itself be too wide."], "caution": "The crystal's structure or ground state is in some doubt; see the notes after the results.", "structure": {"cell": {"a": 5.5, "c": 10.569}, "sites": [["Ag", "4d", 0, 0.5, 0.25], ["Ca", "2a", 0, 0, 0], ["F", "16k", 0.1873, 0.3293, 0.6243]], "relaxed_in": "r²SCAN", "starting_structure": "a calculated one from the Open Quantum Materials Database"}, "values": {"filled_shells": {"Ag 4d": {"electrons_per_atom": 8.9, "centre_eV": -3.0, "lower_mark_eV": -5.3, "upper_mark_eV": -0.5}, "F 2p": {"electrons_per_atom": 5.6, "centre_eV": -2.14, "lower_mark_eV": -4.6, "upper_mark_eV": -0.6}}, "shares_within_0.3_eV_of_the_valence_band_top_percent": {"F 2p": 59, "Ag 4d": 39, "the rest": 2}, "shares_within_0.3_eV_of_the_conduction_band_bottom_percent": {"F 2p": 52, "Ag 4d": 44, "Ca 3d": 1, "the rest": 3}, "shares_of_the_highest_filled_state_percent": {"F 2p": 61, "Ag 4d": 37, "the rest": 2}, "shares_of_the_lowest_empty_state_percent": {"F 2p": 48, "Ag 4d": 45, "Ca 3d": 2, "the rest": 4}}, "ground_state": {"method": "r²SCAN", "program": "our DFT code", "energy_above_hull_meV_per_atom": 6, "magnetic_order": "none"}, "notes_on_the_results": {"notes": ["The remaining notes are on the crystal's structure and ground state.", "The crystal lies 6 meV per atom above another structure of this formula, one built by analogy with a form of HgAu₂F₈, in space group P4/mcc."]}, "run_times": {"this_property": ["Our DFT code, r²SCAN single point with density of states, 2 runs (11 atoms, 5×5×5 k-mesh, 12×12×12 k-mesh for the density of states): 17 to 26 s each on 16 vCPUs (AMD EPYC).", "Of these, the runs added for the analysis of the shells (methods run: r²SCAN) used 6.9 vCPU-minutes.", "Of these, the runs added for the analysis of the band edges (methods run: r²SCAN) used 4.5 vCPU-minutes.", "A calculation may also rest on runs that weren't added for it."]}}